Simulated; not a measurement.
{"subject": "Diffusion of one W adatom on two layers of pseudomorphic Ti on Ta(110)", "series": ["Adatoms on two layers of pseudomorphic Ti on Ta(110), in which the adatom changes", "W adatoms on Ta(110), with a pseudomorphic cap beneath them, in which the cap changes"], "substrate": "The cell has Ta₄₈Ti₃₂ and one adatom, in 11.37 × 11.37 Å at 109°, and is 24.7 Å high. It was cut from the bcc crystal (a = 3.281 Å in PBEsol), with close-packed rows along x, and its lowest 32 atoms are held. The added element's arrangement is a chosen model, begun on the sites that continue the metal's own stacking, and wasn't compared with others, such as mixed, clustered or misfitted ones. The clean slab was relaxed in each semilocal method, also from one random shake, which found nothing lower by over 0.02 eV. No other reconstruction was tried, whatever the real face does.", "method": {"PBEsol": "Plane-wave PAW in the DFT code, with a cutoff of 420 eV (the middle of a smooth one), 3 × 3 k-points centred on Γ, Gaussian smearing of 0.15 eV extrapolated to zero, and a dipole correction. Spin is collinear, with a free moment. Each site and saddle is converged to 0.03 eV/Å on DFT's own forces, and each saddle's DFT curvature along its path is negative or nearly zero, unless a doubt says otherwise. Forces had an SCF tolerance of 1e-6 eV an atom, which is looser than the default. Each energy had the default, and the program's search for lower electronic states. In a magnetic slab that search keeps the order of the slab's moments.", "r²SCAN+rVV10": "Converged in the same way at its own lattice constant (+0.4%), with a cutoff of 450 eV. PBEsol's points didn't give its barriers, so it had a search of its own, from those paths.", "RPBE": "Converged in the same way at its own lattice constant (+1.8%), with a cutoff of 420 eV. Its points began at PBEsol's, and it had no search of its own for other sites or paths.", "search": "The learned potential PET-MAD-S v1.6.0 and then PET-OMAD-S v1.0.0, corrected to this case's 86 PBEsol points, proposed the structures. From 8 unlike places it found 1 site and traced 3 paths between sites, and 1 exchange with one surface atom, of which DFT followed the lowest if it came within about 0.6 eV of the hops. Every energy here is DFT's, but which sites a saddle joins, and the stability of each point in other directions, rest on that corrected potential.", "left_out": "The energies have no zero-point or thermal part, and no spin–orbit coupling. The cell is neutral, and the surface has no defects but those named."}, "known_errors": ["No measurement on a strained, capped, alloyed or partly covered metal was compared. Against 87 measured barriers on flat faces, mostly of metals, r²SCAN+rVV10's median error is 26% (0.08 eV), more often too high than too low, which misses our mark of 20%. Between cases that share an adatom or a substrate and differ by over 0.1 eV, it has the right order in 169 of 186 pairs, with a mean error of 47% of the mean difference. The measurements have errors too, and those of different laboratories sometimes differ severalfold. On the 67 that all three have, the median errors are 25% in r²SCAN+rVV10, 26% in PBEsol and 19% in RPBE.", "Against 26 measured adsorption energies of metal atoms, nearly all on metals, r²SCAN+rVV10's median error is 26% (0.53 eV; always guessing the measured median gives 15%), and it binds too strongly in 21. That misses our mark of 10%.", "A harder search from other starts, begun on another potential, was made for 24 random cases of this sort. It changed none of 31 barriers by over 0.03 eV, and 2 more had a value in only one of the searches. Rearranged structures are only met by chance, and it met one over 0.1 eV below the usual search's lowest in 1 of those cases. In one its lowest site was 1.6 eV (20%) higher.", "In 15 random cases on flat metals, two more layers with a finer k-mesh and more vacuum changed barriers by a mean of 0.01 eV (2% of their mean size) and at most 0.03 eV, and adsorption energies by a mean of 0.04 eV (1% or less of their mean size) and at most 0.14 eV. In 1 case the larger cell gave no barrier. In one more the two cells' lowest sites were unlike structures, 2.8 eV apart.", "In 11 random cases on flat metals, a wider cell changed barriers by a mean of 0.01 eV (3% of their mean size) and at most 0.07 eV, and adsorption energies by a mean of 0.04 eV (1% of their mean size) and at most 0.11 eV. In one more the two cells' lowest sites were unlike structures, 1.1 eV apart."], "meanings": "An adsorption energy is from the clean slab and the free atom, and is negative where the atom binds. A barrier for hopping is the highest saddle on the lowest route that was found from the adatom's lowest site to a copy of it, less that site's energy. A structure counts as rearranged, and not as a site, if an atom of the slab has left its place, or if the adatom lies over 2 Å below where it would touch the slab from above (by covalent radii). In an exchange the adatom takes a surface atom's place, and that atom becomes the adatom. Its barrier also counts from the lowest site.", "doubts": ["Some of these results are doubtful; see the notes after them."], "energies_eV": {"barrier for hopping, in the easiest direction": {"PBEsol": 0.485, "r²SCAN+rVV10": 0.237, "RPBE": 0.271}, "barrier for exchange with a surface atom": {"PBEsol": 0.689, "RPBE": 0.92}, "adsorption energy": {"PBEsol": -6.664, "r²SCAN+rVV10": -5.63, "RPBE": -5.297}, "energy after an exchange, from the adatom's lowest site": {"PBEsol": -1.384}}, "not_found": ["The barrier for exchange with a surface atom isn't given in r²SCAN+rVV10, as r²SCAN+rVV10's lowest route slides a whole endless row of the surface, which only so small a cell allows. That route's top lies 0.34 eV above the site."], "agreement_between_methods": ["The barrier for hopping spans 0.248 eV among these 3 methods, or 75% of their mean size.", "The adsorption energy spans 1.367 eV among these 3 methods, or 23% of their mean size.", "Of the easiest hop and exchange, the easiest hop is lower in PBEsol and RPBE.", "They agree on the sign of each energy that more than one of them gives."], "rates_per_second": {"about": "At 25, 100, 250 and 400 °C, for crossing one copy of that saddle from the site that its barrier counts from, by transition-state theory with no tunnelling or recrossing. Every method takes PBEsol's prefactors, which treat the adatom alone, on a held slab, as a quantum harmonic oscillator. The prefactors haven't been checked against measurements, and an error of 0.1 eV in a barrier changes a rate 49-fold at 25 °C and 5.6-fold at 400 °C.", "hopping, in the easiest direction": {"prefactor": "4.0e12, 4.0e12, 4.0e12, 4.0e12 (from vibrations of 3.2, 3.2 and 3.5 THz at the site, and 2.1 and 4.4 THz across the saddle)", "PBEsol": "2.6e4, 1.1e6, 8.5e7, 9.4e8", "r²SCAN+rVV10": "4.0e8, 2.5e9, 2.1e10, 6.7e10", "RPBE": "1.1e8, 8.8e8, 9.8e9, 3.8e10", "fastest_over_slowest": "1.6e4, 2.2e3, 2.4e2, 72"}, "exchange with a surface atom": {"prefactor": "4.0e12, 4.0e12, 4.0e12, 4.0e12 (assumed to be that for hopping in the easiest direction, so these rates may be tenfold off or more)", "PBEsol": "9.1e0, 2.0e3, 9.3e5, 2.8e7", "RPBE": "1.1e-3, 1.5e0, 5.5e3, 5.2e5", "fastest_over_slowest": "8.0e3, 1.3e3, 1.7e2, 54"}}, "routes_in_PBEsol": {"barrier for hopping, in the easiest direction": "Routes of this height span the whole plane. On the corrected potential one of them has 1 move, of 2.8 Å, and advances by (-2.8, 0.0) Å.", "barrier for exchange with a surface atom": "On the corrected potential the Ti atom that is pushed out ends 2.7 Å from where the adatom was, along [001]."}, "sites_and_saddles_in_PBEsol": {"lowest site": {"place": "a long bridge (the lattice's own site)", "nearest_neighbours_A": "2 Ti at 2.38, 1 Ti at 2.42, 1 Ti at 2.45", "height_over_the_clean_slab's_outermost_atom_A": 1.27, "most_displaced_atom_of_the_slab": "Ti, by 0.44 Å", "adatom's_Hirshfeld_moment_muB_along_the_top_layer's": 0.0, "change_in_the_work_function_eV": 0.02, "atoms_around_the_adatom_A": "W 0.00 0.00 0.00; Ti 1.20 1.69 -1.18; Ti -1.19 -1.69 -1.17; Ti 1.81 -1.29 -0.95; Ti -1.73 1.22 -1.24; Ti 0.23 -0.16 -2.97; Ti -0.49 2.56 -3.29; Ti -2.58 -0.39 -3.28"}, "saddle of the hop": {"energy_over_the_lowest_site_eV": 0.485, "place": "0.4 Å from a short bridge", "nearest_neighbours_A": "1 Ti at 2.30, 1 Ti at 2.46, 1 Ti at 2.72", "height_over_the_clean_slab's_outermost_atom_A": 1.63, "most_displaced_atom_of_the_slab": "Ti, by 0.50 Å", "adatom's_Hirshfeld_moment_muB_along_the_top_layer's": 0.0, "change_in_the_work_function_eV": -0.14, "adatom's_rough_share_of_the_motion_along_the_path": 0.63, "atoms_around_the_adatom_A": "W 0.00 0.00 0.00; Ti -0.44 1.15 -1.94; Ti 0.71 -1.63 -1.70; Ti -1.96 -1.29 -1.38; Ti 2.23 0.82 -1.41; Ti -3.21 1.36 -1.40; Ti -0.87 -0.66 -3.86; Ti 1.46 3.50 -1.54"}, "saddle of the exchange": {"energy_over_the_lowest_site_eV": 0.689, "nearest_neighbours_A": "1 Ti at 2.32, 1 Ti at 2.34, 1 Ti at 2.41, 1 Ti at 2.56, 1 Ti at 2.64", "height_over_the_clean_slab's_outermost_atom_A": 0.59, "most_displaced_atom_of_the_slab": "Ti, by 0.95 Å, with its neighbours 1 W at 2.32, 1 Ti at 2.63, 1 Ti at 2.66, 1 Ti at 2.74, 1 Ti at 2.75 Å", "adatom's_Hirshfeld_moment_muB_along_the_top_layer's": 0.0, "change_in_the_work_function_eV": 0.08, "adatom's_rough_share_of_the_motion_along_the_path": 0.56, "atoms_around_the_adatom_A": "W 0.00 0.00 0.00; Ti -1.14 -2.02 -0.08; Ti 1.64 1.55 -0.61; Ti -1.73 1.67 -0.18; Ti 2.01 -1.54 -0.41; Ti 0.61 -0.50 -2.52; Ti -2.13 -0.28 -2.26; Ti -0.25 2.18 -2.50; Ti 0.27 3.93 -0.50; Ti -3.73 -1.50 -0.47; Ti -1.03 -3.00 -2.66"}, "end of the exchange": {"energy_over_the_lowest_site_eV": -1.384, "nearest_neighbours_A": "1 Ti at 2.31, 1 Ti at 2.54, 1 Ti at 2.64, 1 Ti at 2.70, 2 Ti at 2.74, 1 Ti at 2.76", "height_over_the_clean_slab's_outermost_atom_A": -0.2, "most_displaced_atom_of_the_slab": "Ti, by 2.11 Å, with its neighbours 1 W at 2.31 Å", "place": "in the place of the atom that it pushed out", "adatom's_Bader_charge_e": -1.99, "adatom's_Hirshfeld_moment_muB_along_the_top_layer's": 0.0, "change_in_the_work_function_eV": -0.37, "atoms_around_the_adatom_A": "W 0.00 0.00 0.00; Ti -0.83 -0.72 2.03; Ti 1.31 1.06 -1.90; Ti -0.60 -1.63 -1.99; Ti 0.85 -2.55 0.28; Ti 2.72 -0.06 0.31; Ti -1.04 2.52 0.30; Ti -1.60 1.10 -1.96; Ti -2.81 0.00 0.18; Ti -1.87 -2.54 0.17; Ti 1.84 2.61 0.22; Ti 2.24 -1.62 -1.80; Ti 0.29 3.69 -1.78; Ta 0.11 -0.11 -4.14"}}, "in_the_other_searches": {"r²SCAN+rVV10": {"lowest site": {"place": "a long bridge (the lattice's own site)", "nearest_neighbours_A": "2 Ti at 2.45, 1 Ti at 2.63, 1 Ti at 2.68", "size_of_the_adatom's_moment_muB": 0.97}, "saddle of the easiest hop": {"nearest_neighbours_A": "1 Ti at 2.33, 1 Ti at 2.53, 1 Ti at 2.77", "size_of_the_adatom's_moment_muB": 1.2}}}, "clean_surface": {"work_function_eV": {"PBEsol": 4.32, "r²SCAN+rVV10": 4.11, "RPBE": 3.97}, "top_layer's_d_band_centre_from_the_Fermi_level_eV": {"PBEsol": {"Ti": 1.23}}, "largest_Hirshfeld_moment_of_an_atom_muB": {"PBEsol": 0.16, "r²SCAN+rVV10": 1.31, "RPBE": 0.81}}, "free_atom": {"moment_muB": {"PBEsol": 6.0, "r²SCAN+rVV10": 6.0, "RPBE": 6.0}, "note": "Each is that method's lowest state, while the real atom has 4 unpaired electrons (by ASE's table)."}, "notes_on_the_results": {"doubts": ["PBEsol converged on a lower saddle than the one given, which the search's last paths don't include, so it may have missed a lower route.", "For the saddle of the hop, the program warned in PBEsol that it couldn't confirm the electronic state as the lowest."]}, "run_times": ["r²SCAN+rVV10 relaxation of a bulk metal in the DFT code (1 atoms): 12 s on 8 vCPUs (AMD EPYC).", "r²SCAN+rVV10 relaxation of a clean slab (80 atoms): 3,222 s on 16 vCPUs (AMD EPYC).", "PBEsol relaxation of a bulk metal in the DFT code (1 atoms): 8 s on 8 vCPUs (AMD EPYC).", "PBEsol relaxation of a clean slab, 2 runs (80 atoms): 653 to 3,130 s each on 16 vCPUs (AMD EPYC, Intel Xeon).", "search for sites and paths on the learned potential PET-MAD-S v1.6.0 (81 atoms): 4,442 s on 8 vCPUs (AMD EPYC).", "PBEsol single points that steer the search in the DFT code, 26 runs (81 atoms): 35 to 86 s each on one H100.", "search for sites and paths on the learned potential PET-OMAD-S v1.0.0, corrected to the DFT points so far, 15 runs (81 atoms): 435 to 2,001 s each on 16 vCPUs (AMD EPYC, Intel Xeon).", "search for sites and paths on the learned potential PET-OMAD-S v1.0.0, corrected to the DFT points so far, 11 runs (81 atoms): 157 to 5,459 s each on 8 vCPUs (AMD EPYC, Intel Xeon).", "PBEsol points that settle a minimum, and its search for lower states, in the DFT code, 3 runs (81 atoms): 141 to 240 s each on one H100.", "PBEsol points that settle a saddle, and its search for lower states, in the DFT code, 5 runs (81 atoms): 79 to 171 s each on one H100.", "PBEsol single point of a clean slab, with the search for lower states, in the DFT code (80 atoms): 2,446 s on 16 vCPUs (Intel Xeon 6975P-C).", "PBEsol states of a free atom in the DFT code (1 atoms): 13 s on 8 vCPUs (AMD EPYC).", "PBEsol single points for the adatom's vibrations in the DFT code, 2 runs (81 atoms): 27 to 66 s each on one H100.", "r²SCAN+rVV10 single point of a clean slab, with the search for lower states, in the DFT code (80 atoms): 1,212 s on 16 vCPUs (AMD EPYC).", "r²SCAN+rVV10 states of a free atom in the DFT code (1 atoms): 31 s on 8 vCPUs (AMD EPYC).", "r²SCAN+rVV10 points that settle a minimum, and its search for lower states, in the DFT code, 7 runs (81 atoms): 78 to 162 s each on one H100.", "r²SCAN+rVV10 points that settle a saddle, and its search for lower states, in the DFT code, 30 runs (81 atoms): 116 to 369 s each on one H100.", "r²SCAN+rVV10 single points that steer the search in the DFT code, 29 runs (81 atoms): 37 to 114 s each on one H100.", "RPBE relaxation of a bulk metal in the DFT code (1 atoms): 9 s on 8 vCPUs (AMD EPYC).", "RPBE relaxation of a clean slab, 2 runs (80 atoms): 335 to 713 s each on 16 vCPUs (AMD EPYC).", "RPBE single point of a clean slab, with the search for lower states, in the DFT code (80 atoms): 927 s on 16 vCPUs (Intel Xeon).", "RPBE states of a free atom in the DFT code (1 atoms): 13 s on 8 vCPUs (AMD EPYC).", "RPBE points that settle a minimum, and its search for lower states, in the DFT code, 2 runs (81 atoms): 84 to 111 s each on one H100.", "RPBE points that settle a saddle, and its search for lower states, in the DFT code, 2 runs (81 atoms): 104 to 110 s each on one H100."]}